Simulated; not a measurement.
{"formula": "LiTl3Sb2Se6", "space_group": "C2/m", "property": "orbital make-up of the electronic states", "method": {"name": "r²SCAN+rVV10, with Löwdin's projections of the states", "program": "our DFT code", "known_error": "In our tests on 61 crystals, our DFT code and VASP agreed within 0.05 eV on a centre and 1 point on a share nine times in ten, but another choice of orbitals often changes a share by 10 to 60% of itself, and typically moves a centre by 0.1 eV, or by 0.3 for an early metal's d and 0.7 for a metal's p."}, "notes": ["Our DFT code projects the states on free atoms' orbitals, made orthogonal by Löwdin's method, and our own script averages over energy, so counts and shares are approximate.", "A shell's centre is the mean energy of the middle 80% of its filled states, over all its element's atoms, and its marks are the means around their 10% and 90% points. Its count includes its share of the bonds, so a formally empty shell has one too.", "Energies are from the Fermi level, and states are counted down to −17 eV. A shell may have gaps between its marks, so its centre is a mean and needn't be a level. Weight in a distant band can pull a mark far out, and the centre too.", "Densities of states are of both spins, and are converged to about 5%, except beside narrow peaks and in dips. Those at the Fermi level are averaged over about 0.1 eV, so beside a steep edge they take in its tail.", "The rest of the states lies in shells that aren't named, such as most elements' outer s, or in no orbital, as between the atoms. Most metals' empty p shells aren't projected on, so their neighbours' counts and shares take in part of that weight.", "These states are calculated without spin–orbit coupling, which would split Sb 5p, Se 4p and Tl 6p."], "values": {"filled_shells": {"Tl 6s": {"electrons_per_atom": 1.7, "centre_eV": -4.78, "lower_mark_eV": -6.6, "upper_mark_eV": -0.7}, "Tl 6p": {"electrons_per_atom": 1.2, "centre_eV": null, "lower_mark_eV": null, "upper_mark_eV": -1.0}, "Sb 5s": {"electrons_per_atom": 1.8, "centre_eV": -8.63, "lower_mark_eV": -13.0, "upper_mark_eV": -1.4}, "Sb 5p": {"electrons_per_atom": 2.5, "centre_eV": null, "lower_mark_eV": null, "upper_mark_eV": -2.0}, "Se 4p": {"electrons_per_atom": 4.5, "centre_eV": -2.53, "lower_mark_eV": -5.8, "upper_mark_eV": -0.7}}, "states_at_the_fermi_level_per_eV_per_atom": 0.39, "mean_states_per_eV_per_atom_in_ranges_from_the_fermi_level": {"−1.5 to 0 eV": 0.56, "−0.3 to 0 eV": 0.59, "0 to 0.3 eV": 0.32, "0 to 1.5 eV": 0.12}, "shares_at_the_fermi_level_percent": {"Se 4p": 63, "Tl 6s": 14, "Sb 5s": 10, "Tl 6p": 5, "Sb 5p": 4, "the rest": 4}, "states_at_the_fermi_level_per_eV_per_atom_of_its_element": {"Tl 6s": 0.22, "Tl 6p": 0.083, "Sb 5s": 0.23, "Sb 5p": 0.086, "Se 4p": 0.49}}, "structure": {"cell": {"a": 7.073, "b": 12.307, "c": 7.505, "beta": 108.17}, "sites": [["Li", "2a", 0, 0, 0], ["Tl", "2d", 0, 0.5, 0.5], ["Tl", "4h", 0, 0.1622, 0.5], ["Sb", "4g", 0, 0.3338, 0], ["Se", "4i", 0.261, 0, 0.7902], ["Se", "8j", 0.2421, 0.167, 0.2227]], "relaxed_in": "r²SCAN+rVV10", "starting_structure": "a calculated one from the Alexandria database"}, "ground_state": {"method": "r²SCAN+rVV10", "program": "our DFT code", "energy_above_hull_meV_per_atom": 26, "magnetic_order": "none"}, "notes_on_the_results": {"notes": ["Part of Tl 6p lies far down, among the s bands, which pull its lower mark down to −13.3 eV, and can pull its centre too, which comes out at −5.00 eV, so neither is given as a value.", "Part of Sb 5p lies far down, among the s bands, which pull its lower mark down to −11.4 eV, and can pull its centre too, which comes out at −4.39 eV, so neither is given as a value.", "Within 1.5 eV of the Fermi level the density of states, per eV and atom and averaged over about 0.1 eV, is highest (0.92) at −1.40 eV. It stays above half of that from −2.53 to −1.07 eV, which reaches beyond those 1.5 eV. Unaveraged, it is under 0.002, as in a gap or a very light band, from about +0.78 to +1.18 eV."]}, "run_times": {"this_property": ["Our DFT code, r²SCAN+rVV10 single point with density of states (12 atoms, 180 k-points, 1,089-point k-mesh for the density of states): 1.8 min on 16 vCPUs (Intel Xeon)."]}}